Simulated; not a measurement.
{"material": "amorphous Hf₆₃Si₂₇Ta₁₀ oxide", "nominal_atomic_percent": {"Hf": 20.66, "O": 67.21, "Si": 8.85, "Ta": 3.28}, "how_its_cells_were_made": "The learned potential PET-MAD-S 1.6 cooled 6 melts of about 100 atoms (starting temperature 4200 to 4400 K) at 93 to 97 K/ps, with its pressure corrected to DFT's, to 45% of their starting temperature, and then to 300 K in a few ps. VASP, in r²SCAN+rVV10 without spin, then relaxed each glass's atoms and volume at 0 K. Springs kept the hot anions from pairing. So fast a quench leaves more disorder than a real glass has, and the composition may really crystallise or unmix.", "cell": "Number 3 of 6. One cell's values scatter about the glass's.", "atoms_in_the_cell": {"Hf": 20, "O": 68, "Si": 9, "Ta": 4}, "structure": {"method": "A learned potential's quench, last relaxed in r²SCAN+rVV10 by our DFT code.", "cubic_cell_side_angstrom": 10.854, "positions_angstrom": {"Hf": [[5.48, 3.62, 6.7], [10.76, 1.85, 1.09], [2.17, 5.95, 3.82], [1.39, 9.24, 8.95], [6.43, 6.42, 10.56], [10.84, 10.84, 5.97], [4.04, 8.28, 2.44], [10.1, 5.31, 0.81], [3.13, 10.7, 0.31], [7.63, 5.73, 5.53], [0.75, 8.04, 1.63], [6.42, 0.47, 7.62], [9.01, 10.24, 2.5], [9.14, 8.19, 10.16], [3.48, 2.71, 1.47], [5.24, 4.87, 3.17], [6.55, 1.47, 1.85], [0.84, 3.76, 9.19], [2.82, 1.05, 7.56], [10.66, 4.71, 6.08]], "O": [[6.95, 10.42, 1.19], [5.22, 2.89, 2.64], [1.48, 10.49, 4.64], [0.46, 6.06, 2.23], [1.35, 1.83, 6.05], [9.69, 4.79, 9.49], [9.15, 4.38, 4.66], [2.92, 10.69, 9.24], [4.65, 9.33, 0.43], [6.76, 2.46, 0.21], [7.03, 0.22, 3.64], [2.88, 10.13, 2.37], [2.17, 5.36, 9.62], [3.63, 4.27, 4.41], [7.05, 6.08, 3.4], [2.99, 4.67, 2.04], [6.22, 10.71, 9.49], [3.82, 2.46, 6.22], [4.16, 6.53, 3.44], [4.39, 5.03, 7.47], [7.85, 2.52, 3.55], [5.41, 5.23, 1.07], [1.27, 4.92, 7.43], [6.18, 4.39, 4.98], [1.96, 1.48, 0.78], [8.6, 7.52, 5.06], [4.63, 0.24, 7.15], [7.73, 8.62, 3.07], [7.02, 1.78, 5.99], [9.26, 5.77, 7.05], [9.27, 0.54, 4.62], [5.16, 8.99, 4.0], [0.34, 0.16, 2.34], [7.17, 4.56, 9.68], [1.54, 9.35, 0.15], [0.17, 6.49, 4.97], [1.16, 4.17, 4.65], [2.67, 6.41, 5.81], [2.21, 2.51, 8.67], [8.07, 2.15, 8.8], [10.7, 7.06, 10.79], [8.02, 6.72, 9.1], [7.05, 9.89, 6.3], [3.77, 3.61, 10.66], [8.74, 4.33, 1.92], [8.27, 6.73, 1.06], [7.27, 4.63, 7.3], [2.47, 7.78, 8.26], [5.72, 2.53, 8.45], [10.52, 2.78, 2.89], [0.48, 3.78, 0.43], [9.68, 9.2, 0.96], [10.27, 9.09, 8.92], [8.9, 1.13, 1.5], [2.84, 7.15, 0.97], [5.91, 7.56, 1.58], [2.08, 7.89, 3.22], [10.35, 8.59, 3.34], [10.27, 3.17, 7.54], [4.63, 1.05, 1.05], [2.47, 1.68, 3.33], [10.49, 8.93, 5.98], [6.25, 7.18, 5.88], [1.35, 10.51, 7.41], [10.5, 1.88, 9.76], [7.02, 8.47, 10.31], [4.65, 6.46, 9.77], [9.55, 0.64, 7.42]], "Si": [[7.32, 7.24, 2.3], [10.19, 7.88, 4.82], [9.14, 3.52, 3.24], [6.16, 9.76, 10.79], [6.86, 2.95, 9.57], [7.78, 1.26, 4.65], [8.41, 5.25, 8.49], [9.62, 1.9, 8.38], [1.76, 0.12, 3.18]], "Ta": [[6.74, 8.69, 4.93], [2.82, 6.07, 7.59], [3.52, 5.51, 0.18], [2.48, 2.81, 4.88]]}}, "density": {"method": "The volume that VASP's r²SCAN+rVV10 gave after the learned potential's quench.", "known_error": "It was 4% from the measured density (root mean square) in 45 oxide glasses and dense films.", "g_per_cm3": 7.32}, "thermal_conductivity": {"method": "Calculated by the harmonic theory of Allen and Feldman, in r²SCAN+rVV10 without spin, by our plane-wave PAW DFT code. That relaxed the cell's atoms again at its volume, to 0.003 eV/Å, and found its force constants by perturbation theory, at 500 eV and Γ. They were interpolated to 4×4×4 wavevectors, with the long-ranged forces of the Born charges. A mode's diffusivity sums its couplings to the others by the heat flux, and we gave that sum's delta function a Gaussian's standard deviation of 1.2 meV, which is four spacings of the lower half of the modes. The modes have Bose–Einstein statistics, and the structure is frozen at every temperature. Anharmonicity, the long free paths of sound waves, any electrons' heat and a film's interfaces are left out.", "known_error": "It usually reads low, and it failed its check on films. For about 55 bulk oxide glasses at room temperature, it gave a median 0.8 of the measured value, and 0.65 to 1.1 for eight in ten. About a quarter of those were measured as diffusivities, which we multiplied by our own heat capacities. For 19 oxide and nitride films the median was 0.8 too, but that range was 0.5 to 1.6, and it predicted the changes between one laboratory's films no better than assuming none. In–Zn and In–Ga–Zn oxides read 0.45 to 0.75, and no oxide of Hf or Zr could be checked. Other temperatures are nearly unchecked, and the cold values can be much lower still, as Si₃N₄'s was at 100 K.", "at_300_k_w_per_m_k": 0.659, "along_x_y_and_z_at_300_k_w_per_m_k": [0.635, 0.686, 0.656], "by_temperature_w_per_m_k": {"100 K": 0.323, "150 K": 0.443, "200 K": 0.535, "250 K": 0.606, "300 K": 0.659, "400 K": 0.731, "500 K": 0.774, "600 K": 0.801}}, "dielectric_response": {"method": "Perturbation theory in r²SCAN+rVV10 by our DFT code, on a shifted 2×2×2 mesh, with the ions' part from the harmonic modes at Γ. One soft mode can dominate that part in a cell.", "known_error": "These weren't themselves checked against measurements. In 356 oxide cells both constants were a median 2% above those of a method in VASP, whose static constant erred by about 25% against measured oxides. That one was 1.6 to 1.8 times too high for five of nine films with much La or Zr, and only 0.4 to 0.6 of the four highest measured constants, those of Nb₂O₅, SrTa₂O₆, LaLuO₃ and a bismuth borate.", "electronic_dielectric_constant": 3.74, "static_dielectric_constant": 14.3, "mean_born_charges_e": {"Hf": 4.94, "O": -2.25, "Si": 3.63, "Ta": 5.36}}, "run_times": ["r²SCAN+rVV10 relaxation, perturbation theory with a field and Allen–Feldman sums in our DFT code (101 atoms): 714 s on 16 vCPUs (AMD EPYC)."]}